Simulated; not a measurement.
{"formula": "Al4SnO7", "space_group": "Pmn2_1", "property": "spin–orbit splittings at the band edges", "method": {"name": "r²SCAN with spin–orbit coupling", "program": "dft", "known_error": "In our tests on 11 semiconductors with no atom heavier than tellurium, r²SCAN's split-off energies were typically 5% under the measured ones (in Carrier and Wei, arXiv:cond-mat/0403409), while its gaps are usually too narrow, and its spin splittings have had only one test against measurement (Sakano et al., arXiv:1205.3005)."}, "notes": ["The bands, and so the gap, were made self-consistent with spin–orbit coupling, with no atom moved.", "Coordinates of k are in the reciprocal axes of the conventional cell.", "The remaining notes are on the crystal's structure and ground state.", "The gap in r²SCAN is typically 20 to 30% too narrow, by our tests."], "values": {"r²SCAN_gap_without_the_coupling_eV": 3.97, "r²SCAN_gap_with_the_coupling_eV": 3.95, "valence_top_at": "zone-boundary point k = (0, 0.5, 0)", "conduction_bottom_at": "near k = (0.04, 0, 0)", "valence_spin_splitting_meV": 0, "valence_spin_splitting_coefficient_α_eV_Å": "under 0.05", "conduction_spin_splitting_meV": 6, "conduction_spin_splitting_coefficient_α_eV_Å": 0.15}, "structure": {"cell": {"a": 12.64, "b": 5.177, "c": 4.966}, "sites": [["Al", "4b", 0.1207, 0.1699, 0], ["Al", "4b", 0.2443, 0.6732, 0.0139], ["Sn", "2a", 0, 0.6663, 0.3401], ["O", "2a", 0, 0.3104, 0.1005], ["O", "4b", 0.1237, 0.8375, 0.0835], ["O", "4b", 0.1479, 0.1957, 0.6646], ["O", "4b", 0.2199, 0.3643, 0.1676]], "relaxed_in": "r²SCAN", "starting_structure": "a calculated one from the Alexandria database"}, "ground_state": {"method": "r²SCAN", "program": "dft", "energy_above_hull_meV_per_atom": 110, "magnetic_order": "none"}, "notes_on_the_results": {"notes": ["Without the coupling, neither edge is a threefold level that lies clear of the other bands, so no split-off energy is given.", "Spins at the valence edge: the band's two branches lie within 1 meV of each other. Near the zone-boundary point k = (0, 0.5, 0) they have no splitting that is linear in k, or one with a coefficient under 0.05 eV Å.", "Spins at the conduction edge: the band's two branches lie 6.3 meV apart. The edge lies 0.021 Å⁻¹ from Γ, where time reversal makes them meet, and under 1 meV lower than the band there. Near Γ they part by 2αk, with a linear coefficient α of 0.15 eV Å along [1 0 0] and next to nothing across it. The spins keep mostly to one axis, along [0 1 0]. Their component along it makes up 100% of their squared length, with each direction of k weighted by its splitting squared. By the same measure, Rashba's pattern makes up 54%."]}, "run_times": {"this_property": ["r²SCAN+SOC single point with band energies (24 atoms, 32 k-points, with a search for the band edges over many further k-points): 4.5 min on 16 vCPUs (Intel Xeon)."]}}